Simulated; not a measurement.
{"formula": "CaSnS2F", "space_group": "P4/nmm", "property": "Seebeck coefficient against doping and temperature", "of": {"carriers": "electrons"}, "method": {"name": "Boltzmann equation at a constant relaxation time, on HSE06's bands with spin–orbit coupling, as our own script fitted them to its levels and r²SCAN's", "program": "The DFT code and BoltzTraP2 26.3.1", "known_error": "In our tests on five undoped semimetals at 300 K, it had the wrong sign in two, and missed the measured coefficients by 8 to 79 μV/K, while it gave another, Fe₂VAl, a false gap of about 1 eV. In later tests with the DFT code on ScAs and WSi₂, whose bands overlap by over 1 eV, it had the right signs, and missed their small coefficients by up to 7 μV/K. Our only test on a doped crystal whose bands overlap by over 0.1 eV in r²SCAN was Cu₃SbSe₄, which is really a semiconductor, and there it missed measured coefficients by up to 370 μV/K."}, "notes": ["Each mass is that of one parabolic band with as many electrons and the same conductivity or Seebeck coefficient. Those are of the electrons alone, and count the undoped crystal's own among them. The Seebeck mass is null where no such band was found.", "While one sign of carrier conducts, the coefficient depends on how the relaxation time changes with energy, and not on its length. The second set of values has scattering in proportion to the density of states, which in doped crystals missed measurements by more, nearly always falling short, and sometimes had the wrong sign. Among undoped semimetals it had the measured sign in CoSi, NbP, NbAs, TaAs and ScAs, but on r²SCAN's bands not in Fe₂VAl.", "Doping only moves the Fermi level in the static crystal's bands, which is crude at 10²¹ per cm³. Phonon drag and polarons are left out, and whether the crystal can be so doped or so heated isn't calculated."], "caution": "Some of these results are doubtful; see the notes after them.", "structure": {"origin_choice": 2, "cell": {"a": 3.761, "c": 14.019}, "sites": [["Ca", "2c", 0.25, 0.25, 0.0967], ["Sn", "2c", 0.25, 0.25, 0.6426], ["S", "2c", 0.25, 0.25, 0.396], ["S", "2c", 0.25, 0.25, 0.814], ["F", "2a", 0.75, 0.25, 0]], "relaxed_in": "r²SCAN+rVV10", "starting_structure": "a calculated one from the Alexandria database"}, "values": {"seebeck_coefficient_microvolt_per_K": null}, "ground_state": {"method": "r²SCAN+rVV10", "program": "dft", "energy_above_hull_meV_per_atom": 45, "magnetic_order": "none"}, "notes_on_the_results": {"notes": ["The interpolation misses further points by about 19 meV, which is more than our check allows. So the figures are only a guide, and aren't counted as this crystal's values.", "The bands are r²SCAN's, corrected by a fit to HSE06's own levels at 52 k-points. Near the edges the fit misses a point that is left out of it by about 4 meV, on average.", "The bands have an overlap of 3.80 eV, against an overlap of 3.40 eV in r²SCAN with spin–orbit coupling. A narrow gap or an overlap can change much with the method, and these results with it.", "Within 0.3 eV of their bottom, the conduction bands have minima at A (one valley). Valleys with a barrier of under 15 meV between them count as one.", "BoltzTraP2 interpolated the bands from 681 k-points that symmetry leaves distinct, and misses further points in and around the overlap by about 19 meV.", "If the real crystal has a gap, even HSE06 may leave it too narrow or closed, since the structure was relaxed without one, which can move the bonds that set it.", "The undoped crystal's own electrons and holes change the coefficient by 10 μV/K or more up to 10²¹ per cm³ at 300 K, up to 10²¹ at 600 K and up to 10²¹ at 900 K, and the second set's often at heavier doping and lower temperature too. Those values hang on the overlap, and on giving electrons and holes the same relaxation time.", "The undoped values hang on the overlap, and the coefficient above all on the assumption that electrons and holes have the same relaxation time.", "The values without an axis are for grains of all orientations side by side. It can conduct under 5% as well along c as it does at best, so the coefficient there is of little use, and a few carriers of the other sign can set it.", "The highest power factor is sought among the dopings of 10¹⁷ to 10²¹ per cm³ that give the coefficient the carriers' own sign, and leave the Fermi level within 0.5 eV of the overlap. At 600 and 900 K it is still rising at one of those limits. At 300, 600 and 900 K its coefficient is under 100 μV/K in size, so the carriers' own conduction of heat would leave a poor thermoelectric."]}, "run_times": {"this_property": ["r²SCAN single point, 2 runs (10 atoms): 9 s (50 k-points) and 20 s (484 k-points) on 4 vCPUs (AMD EPYC).", "r²SCAN single point with band energies (10 atoms, 256 k-points, bands at 130 k-points): 12 s on 16 vCPUs (AMD EPYC).", "r²SCAN+SOC single point with band energies, 10 runs (10 atoms, 256 k-points): from 13 s (bands at 10 k-points) to 76 s (bands at 130 k-points) on 16 vCPUs (Intel Xeon), summing to 6.4 min.", "Gaussian-process model of a hybrid's correction to the bands, 4 runs: 1 s each on 4 vCPUs (AMD EPYC), summing to 4 s.", "HSE06+SOC single point with band energies, 3 runs (10 atoms, 36 k-points, light settings): from 67 s (bands at 12 k-points) to 3.2 min (bands at 18 k-points) on 16 vCPUs (Intel Xeon), summing to 6.0 min.", "BoltzTraP2, band interpolation and Boltzmann transport (10 atoms, 14 bands, 681 irreducible k-points): 16 s on 4 vCPUs (AMD EPYC).", "BoltzTraP2, band interpolation and search for valleys (10 atoms, 14 bands, 681 irreducible k-points): 11 s on 4 vCPUs (AMD EPYC).", "Together these used 3.4 vCPU-hours."]}}